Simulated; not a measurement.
{"formula": "Ca3Zn11", "space_group": "Immm", "property": "plasma frequency and Fermi velocity", "method": {"name": "r²SCAN", "program": "The DFT code and BoltzTraP2 26.3.1", "known_error": "In our tests on 28 metals, its plasma frequencies missed the measured ones by 13% in the median and were mostly too high, most of all in the magnets Fe and FeSn, at 1.7 and 2.6 times the measured."}, "notes": ["BoltzTraP2 interpolated the bands from 2349 irreducible k-points. The sums over the Fermi surface are at 300 K, without spin–orbit coupling. The plasma frequency is Drude's, unscreened. All electrons are taken to have one mean free path λ, which isn't calculated. Correlations that make electrons heavier are left out."], "structure": {"cell": {"a": 4.33, "b": 9.018, "c": 12.941}, "sites": [["Ca", "2a", 0, 0, 0], ["Ca", "4i", 0, 0, 0.2983], ["Zn", "2d", 0.5, 0, 0.5], ["Zn", "4h", 0, 0.1949, 0.5], ["Zn", "8l", 0, 0.2844, 0.1294], ["Zn", "8l", 0, 0.356, 0.3347]], "relaxed_in": "r²SCAN", "starting_structure": "a calculated one from the Open Quantum Materials Database"}, "values": {"plasma_frequency_eV": 4.59, "rms_fermi_velocity_1e5_m_per_s": 6.32, "resistivity_times_mean_free_path_1e-16_ohm_m2": 15.8, "lowest_plasma_frequency_eV": 4.12, "highest_plasma_frequency_eV": 5.26, "resistivity_times_mean_free_path_along_best_axis_1e-16_ohm_m2": 12.3, "resistivity_times_mean_free_path_along_worst_axis_1e-16_ohm_m2": 19.1}, "ground_state": {"method": "r²SCAN", "program": "dft", "energy_above_hull_meV_per_atom": 9, "magnetic_order": "none"}, "notes_on_the_results": {"notes": ["The plasma frequency is 5.26 eV along a, 4.32 along b and 4.12 along c, with a root mean square of 4.59. On their own k-mesh, these sums have 0.36 states per eV and atom at the Fermi level.", "The resistivity times λ is 12.3 × 10⁻¹⁶ Ω m² along a, 17.7 along b and 19.1 along c, with a harmonic mean of 15.8."]}, "run_times": {"this_property": ["r²SCAN single point with band energies, 10 runs (14 atoms, 189 k-points): from 10 s (bands at 60 k-points) to 46 s (bands at 1,174 k-points) on 16 vCPUs (AMD EPYC), summing to 5.2 min.", "BoltzTraP2, band interpolation and Boltzmann transport, 5 runs (14 atoms, 9 bands): from 8 s (60 irreducible k-points) to 45 s (2,349 irreducible k-points) on 4 vCPUs (AMD EPYC), summing to 85 s.", "Together these used 89 vCPU-minutes."]}}